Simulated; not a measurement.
{"formula": "KCaBeBr5", "space_group": "C2/c", "property": "refractive index and optical absorption", "method": {"name": "r²SCAN+rVV10 by independent particles, moved to HSE06's gap, without excitons, local fields, phonons or spin–orbit coupling", "program": "dft", "known_error": "In our tests on 54 crystals with direct gaps over 1.2 eV, it missed the refractive index measured below the gap by 3% on average, while Abbe numbers were about a quarter too high, and absorption near the edge was often only half the measured."}, "notes": ["The onsets rest on HSE06's gap, which is too narrow in such halides, and leave out excitons, which lower a real edge and so take back part of that error. In our tests on five, that gap lay from 1.5 eV under the measured edge of absorption to 0.3 above it.", "The remaining notes are on the crystal's structure and ground state.", "The gap of a halide in r²SCAN+rVV10 is typically 25 to 35% too narrow, by our tests."], "caution": "Some of these results are doubtful; see the notes after them.", "structure": {"cell": {"a": 9.128, "b": 12.069, "c": 9.885, "beta": 114.18}, "sites": [["K", "4e", 0, 0.3575, 0.25], ["Ca", "4a", 0, 0, 0], ["Be", "4e", 0, 0.6859, 0.25], ["Br", "4e", 0, 0.0986, 0.25], ["Br", "8f", 0.1231, 0.2134, 0.6435], ["Br", "8f", 0.1699, 0.4194, 0.9295]], "relaxed_in": "r²SCAN+rVV10", "starting_structure": "a calculated one from the Alexandria database"}, "values": {"refractive_index_at_long_wavelengths": 1.73, "electronic_permittivity": 3.0, "refractive_index_at_589_nm": 1.76, "refractive_index_at_589_nm_by_polarisation": {"nearly perpendicular to the bc plane": 1.75, "at 4° from c": 1.77, "along b": 1.77}, "birefringence_at_long_wavelengths": 0.013, "birefringence_at_589_nm": 0.014, "abbe_number": 37, "onset_of_direct_absorption_at_1_per_μm_eV": 6.02, "onset_above_band_gap_eV": 0.12, "onset_of_direct_absorption_at_10_per_μm_eV": 6.42, "direct_absorption_at_589_nm_per_μm": 0, "efficiency_of_an_ideal_solar_cell_0.5_μm_thick_by_direct_absorption_percent": 0.0}, "ground_state": {"method": "r²SCAN+rVV10", "program": "dft", "energy_above_hull_meV_per_atom": 34, "magnetic_order": "none"}, "notes_on_the_results": {"notes": ["Every transition is moved up by 0.62 eV, which makes the least direct gap 5.89 eV, as in HSE06. That is also its band gap.", "The transition across r²SCAN+rVV10's least direct gap, at Γ, is allowed: its Kane energy 2|p|²/m is 2.07 eV, as a mean over polarisations.", "Some polarisation reaches 1 per μm at 5.91 eV, and at 6.13 eV all of them do, a spread of 0.22 eV. The first polarisation lies at 37° from a and the last along b, 90° apart.", "Up to 13 eV, the mean ε₂, smoothed by 0.1 eV, has peaks of 4.4 at 8.3 eV and 4.5 at 8.9 eV.", "Spin–orbit coupling, which is left out, narrows the least direct gap by 0.12 eV, and may move the onsets by as much."]}, "run_times": {"this_property": ["HSE06 single point with band energies (16 atoms, 12 k-points, bands at 4 k-points): 12 s on 16 vCPUs (Intel Xeon).", "r²SCAN+rVV10 single point with independent-particle optics (16 atoms, 36 k-points, 18-point k-mesh for the optics, 153 bands, k·p interpolation between the k-points): 2.2 min on 4 vCPUs (Intel Xeon).", "r²SCAN+rVV10 single point with independent-particle optics (16 atoms, 36 k-points, 1 k-point for the optics, 58 empty bands): 57 s on 4 vCPUs (Intel Xeon).", "Together these used 16 vCPU-minutes."]}}